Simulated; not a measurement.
{"material": "amorphous SiO₂/largely crystalline HfO₂ with an oxide layer of 50% Mg and 50% U", "family": "dipole layers between amorphous silica and largely crystalline hafnia", "design": {"dopant": "U", "codopant": "Mg", "share": 50}, "added_cations_1e14_per_cm2": {"Mg": 3.63, "U": 3.63}, "method": "Learned potentials made this structure. NEP89 quenched the two films, and PET-MAD relaxed them, and then, with every mass set to 25 u, melted the middle of the stack at 5000 K, held it at 3200 K for 4.5 ps, cooled it to 1400 K in 9 ps and then to 100 K, and relaxed it. r²SCAN at 500 eV (PAW, Γ point, dipole correction) then relaxed it for up to 12 steps, towards 0.12 eV/Å. Atoms tagged 0 stayed where the potentials put them, and those tagged 2 moved as one body. The undoped stacks' and crystalline oxides' values were calculated beforehand in the DFT code, with the same PAW files. A threshold shift is the vacuum step of a blank, which is the same stack with a layer of HfO₂, less this stack's.", "check_against_measurements": "This method missed its check: for six elements, differences between mean shifts were 0.32 V off, where 0.25 was allowed and predicting no change gives 0.44. That supports a large change's direction, and not its size. The other quantities are unchecked. No measured shift was compared for U.", "limits": "There is no silicon channel, gate metal or fixed charge, and the layer was put at the interface by hand. The potentials have no explicit long-range electrostatics. PET-MAD's energies favour large dipoles more than r²SCAN's do, so it probably exaggerates differences between layers. The slab's free faces can set its gap. The melt's height is fixed by an assumed volume for each oxide, which the added thickness mostly repeats.", "note": "This is one small glass. Its step scatters from glass to glass by 0.6 to 1.2 V, depending on the layer, so only the mean of many is a prediction. A state's shares are as the DFT code divides it among the atoms, and another division would give other shares.", "zero_of_the_shifts": "The blank only adds HfO₂ to HfO₂, which should shift nothing, yet its vacuum step lies 0.26 ± 0.05 V from that of the stack with no layer, for an unknown cause. So the zero of these shifts is unsure by about that much, and those from the blank were mostly more negative than the measured ones.", "threshold_shift_of_all_cells_V": {"mean": -0.366, "standard_error": 0.068, "cells": 126, "mean_from_the_stack_with_no_layer": -0.092}, "r2SCAN": {"vacuum_step_hafnia_less_silica_eV": -0.23, "slab_gap_eV": 0.643, "highest_filled_state_shares": {"Si": 0.0, "O": 0.96, "Hf": 0.04, "Mg": 0.0, "U": 0.0}, "lowest_empty_state_shares": {"Si": 0.0, "O": 0.1, "Hf": 0.0, "Mg": 0.0, "U": 0.89}, "threshold_shift_V": -1.611, "largest_force_left_eV_per_angstrom": 0.059, "dopants": {"Mg": {"effective_coordination_number": 3.83, "oxygen_bond_angstrom": 1.962, "share_of_its_oxygens_on_Si": 0.69, "share_of_its_oxygens_on_Hf": 0.5}, "U": {"effective_coordination_number": 5.23, "oxygen_bond_angstrom": 2.087, "share_of_its_oxygens_on_Si": 0.25, "share_of_its_oxygens_on_Hf": 0.71}}, "Si_O_Si_bridges": 38, "oxygens_on_one_Si": 21, "O_O_bonds": 0}, "structure_from_the_learned_potentials": {"cell_angstrom": [10.5, 10.5, 29.0], "elements": "Si O O O O Si Si O O O Si O Si O O Si Si O Si Si O O O O O O O Si O O Si O O O O O O O Si O Si Si O O Si O Si O O O O Si O O O O Si O O O Si O O Si O O Si O O Si Si Si O O O O Hf O O Hf Hf O O O O O Hf O O O O O Hf O O O Hf O O O O O O Hf O O Hf Hf Hf O O O O O Hf O O Hf Hf Hf O O Hf O O Hf O O O O Hf Hf O O Hf O Hf O Hf Hf O Hf Hf O Mg U O O O O O U Mg U O O O O Mg O O O U O O O O Mg", "tags": "111110100100100011010101010011010011110010011010100100100001111001011011112111211211121112121122212211112122121221111112222221212122112222122222111111111111111111111111", "positions_angstrom": [[3.202, 2.934, 18.264], [5.884, 10.203, 12.421], [2.778, 8.558, 10.894], [1.568, 6.51, 17.605], [10.094, 3.307, 9.801], [1.683, 9.349, 5.738], [9.187, 6.91, 9.457], [3.358, 4.165, 8.334], [4.925, 0.256, 5.496], [8.527, 8.126, 10.178], [9.61, 0.079, 5.923], [5.833, 0.377, 7.963], [4.211, 3.098, 10.938], [0.012, 7.313, 8.615], [5.95, 8.423, 5.167], [5.747, 9.278, 8.233], [8.752, 2.338, 9.833], [7.37, 4.765, 14.986], [7.364, 8.308, 6.011], [4.611, 0.708, 12.522], [2.105, 6.207, 7.582], [8.509, 10.006, 12.852], [8.967, 1.576, 5.745], [7.042, 1.866, 14.424], [4.511, 8.769, 7.287], [5.233, 8.851, 9.693], [7.072, 8.589, 7.594], [4.584, 9.181, 5.693], [9.124, 0.959, 10.499], [3.227, 0.373, 11.734], [1.116, 0.447, 8.044], [5.057, 4.31, 10.415], [8.209, 4.13, 6.435], [3.106, 8.949, 5.015], [7.056, 7.897, 13.091], [0.564, 4.277, 12.151], [7.672, 3.169, 10.745], [0.957, 7.61, 14.599], [8.014, 2.541, 6.667], [8.266, 6.064, 8.335], [7.047, 9.5, 13.347], [0.682, 6.831, 7.21], [0.907, 7.991, 6.132], [5.028, 7.198, 11.571], [6.028, 6.721, 12.727], [1.533, 2.036, 8.028], [8.932, 6.026, 19.923], [8.243, 2.182, 8.239], [1.502, 5.137, 9.925], [2.145, 10.183, 7.05], [6.48, 2.259, 6.259], [2.013, 10.015, 11.046], [10.131, 0.107, 7.48], [10.202, 5.732, 6.554], [4.716, 9.282, 17.906], [7.892, 6.78, 5.842], [8.597, 5.654, 6.785], [3.987, 2.076, 7.069], [8.492, 9.428, 5.603], [9.503, 5.733, 10.554], [2.033, 4.463, 12.858], [3.73, 6.587, 9.456], [9.352, 0.474, 15.254], [5.31, 1.259, 6.7], [0.48, 10.253, 5.044], [3.577, 2.14, 9.753], [3.064, 2.584, 8.267], [1.456, 10.411, 9.55], [2.482, 6.005, 12.818], [2.675, 5.5, 8.902], [4.148, 7.826, 10.386], [0.154, 4.572, 10.62], [0.492, 9.328, 17.009], [5.156, 3.794, 14.392], [1.928, 9.237, 22.171], [7.068, 10.043, 20.239], [10.024, 0.867, 13.358], [5.197, 2.105, 11.855], [8.926, 9.237, 22.169], [3.756, 7.458, 17.618], [1.985, 5.987, 19.725], [3.678, 8.911, 23.984], [4.033, 9.035, 13.966], [2.318, 1.602, 18.552], [0.142, 10.226, 20.235], [1.923, 1.265, 21.969], [1.792, 4.593, 16.446], [4.648, 3.193, 18.958], [2.091, 4.189, 18.533], [5.427, 3.986, 22.169], [0.635, 2.66, 16.614], [8.928, 3.989, 22.173], [5.239, 9.164, 19.842], [6.72, 9.791, 14.925], [3.676, 1.218, 23.924], [0.176, 6.47, 23.934], [3.678, 10.35, 22.453], [5.749, 7.248, 19.152], [7.177, 6.469, 23.929], [1.928, 3.989, 22.168], [1.123, 1.153, 14.404], [8.066, 2.707, 16.801], [10.448, 5.217, 15.96], [8.613, 4.582, 16.722], [0.179, 3.659, 23.983], [5.609, 7.272, 16.355], [5.426, 7.765, 23.559], [0.176, 10.352, 22.454], [2.917, 7.359, 14.211], [7.175, 3.66, 23.985], [3.721, 5.244, 20.379], [0.176, 8.913, 23.982], [8.924, 1.266, 21.973], [4.274, 1.106, 14.053], [7.203, 7.523, 17.598], [1.986, 3.896, 14.388], [7.422, 5.316, 20.297], [7.713, 0.793, 16.405], [8.894, 9.764, 19.404], [8.926, 7.766, 23.56], [8.928, 6.517, 21.975], [3.678, 6.469, 23.931], [5.426, 2.514, 23.559], [5.424, 1.264, 21.973], [0.176, 1.219, 23.926], [5.48, 5.022, 19.376], [7.175, 8.91, 23.984], [3.723, 10.235, 20.381], [5.424, 6.512, 21.976], [2.779, 0.522, 16.186], [8.927, 2.514, 23.559], [1.926, 7.766, 23.563], [6.857, 5.366, 12.29], [8.702, 7.619, 19.338], [0.177, 5.104, 22.46], [5.428, 9.236, 22.167], [3.678, 5.103, 22.458], [7.177, 1.218, 23.93], [0.163, 7.333, 16.314], [7.177, 5.101, 22.458], [1.925, 6.517, 21.978], [1.927, 2.514, 23.555], [7.178, 10.352, 22.456], [3.676, 3.66, 23.983], [6.847, 4.835, 10.341], [0.655, 0.768, 16.72], [5.618, 0.873, 16.634], [6.742, 5.228, 17.507], [8.682, 7.04, 16.384], [5.044, 6.428, 13.978], [0.647, 10.072, 11.953], [4.533, 10.063, 15.678], [1.965, 0.525, 20.082], [7.154, 3.308, 13.247], [4.31, 5.505, 17.774], [9.318, 0.692, 17.963], [3.352, 3.171, 16.61], [3.036, 3.498, 12.0], [9.27, 9.657, 10.993], [9.069, 2.647, 13.12], [3.207, 5.895, 15.626], [0.038, 5.697, 20.373], [5.342, 5.18, 15.736], [7.615, 9.451, 17.632], [9.144, 5.232, 18.482], [3.034, 8.433, 16.079], [2.975, 7.685, 19.433], [2.822, 2.159, 14.829]]}, "structure_after_r2SCAN": {"cell_angstrom": [10.5, 10.5, 29.0], "elements": "Si O O O O Si Si O O O Si O Si O O Si Si O Si Si O O O O O O O Si O O Si O O O O O O O Si O Si Si O O Si O Si O O O O Si O O O O Si O O O Si O O Si O O Si O O Si Si Si O O O O Hf O O Hf Hf O O O O O Hf O O O O O Hf O O O Hf O O O O O O Hf O O Hf Hf Hf O O O O O Hf O O Hf Hf Hf O O Hf O O Hf O O O O Hf Hf O O Hf O Hf O Hf Hf O Hf Hf O Mg U O O O O O U Mg U O O O O Mg O O O U O O O O Mg", "tags": "111110100100100011010101010011010011110010011010100100100001111001011011112111211211121112121122212211112122121221111112222221212122112222122222111111111111111111111111", "positions_angstrom": [[3.112, 2.594, 18.134], [5.892, 10.005, 12.329], [2.77, 8.443, 10.842], [1.553, 6.256, 17.474], [10.099, 3.334, 9.729], [1.683, 9.349, 5.738], [9.19, 6.9, 9.453], [3.358, 4.165, 8.334], [4.925, 0.256, 5.496], [8.488, 8.113, 10.135], [9.61, 0.079, 5.923], [5.833, 0.377, 7.963], [4.202, 2.932, 10.929], [0.012, 7.313, 8.615], [5.95, 8.423, 5.167], [5.747, 9.278, 8.233], [8.803, 2.325, 9.791], [7.366, 4.489, 14.789], [7.364, 8.308, 6.011], [4.637, 0.52, 12.471], [2.105, 6.207, 7.582], [8.51, 9.878, 12.744], [8.967, 1.576, 5.745], [6.938, 1.664, 13.999], [4.511, 8.769, 7.287], [5.233, 8.841, 9.689], [7.072, 8.589, 7.594], [4.584, 9.181, 5.693], [9.186, 0.963, 10.494], [3.244, 0.242, 11.677], [1.116, 0.447, 8.044], [5.052, 4.171, 10.483], [8.209, 4.13, 6.435], [3.106, 8.949, 5.015], [7.094, 7.731, 13.058], [0.541, 4.163, 12.107], [7.695, 3.144, 10.703], [0.976, 7.307, 14.491], [8.014, 2.541, 6.667], [8.266, 6.064, 8.335], [7.069, 9.338, 13.257], [0.682, 6.831, 7.21], [0.907, 7.991, 6.132], [5.077, 7.108, 11.501], [6.053, 6.584, 12.655], [1.533, 2.036, 8.028], [8.854, 5.64, 19.837], [8.243, 2.182, 8.239], [1.522, 5.142, 9.943], [2.145, 10.183, 7.05], [6.48, 2.259, 6.259], [2.017, 9.907, 11.001], [10.131, 0.107, 7.48], [10.202, 5.732, 6.554], [4.76, 8.889, 17.759], [7.892, 6.78, 5.842], [8.597, 5.654, 6.785], [3.987, 2.076, 7.069], [8.492, 9.428, 5.603], [9.53, 5.738, 10.555], [2.025, 4.254, 12.796], [3.804, 6.534, 9.404], [9.324, 0.287, 15.158], [5.31, 1.259, 6.7], [0.48, 10.253, 5.044], [3.595, 2.043, 9.7], [3.064, 2.584, 8.267], [1.452, 10.364, 9.53], [2.554, 5.763, 12.714], [2.675, 5.5, 8.902], [4.18, 7.772, 10.351], [0.161, 4.567, 10.597], [0.464, 9.056, 16.816], [5.121, 3.559, 14.223], [1.833, 8.76, 21.996], [6.946, 9.568, 20.088], [9.999, 0.734, 13.28], [5.214, 1.926, 11.802], [8.831, 8.76, 21.995], [3.74, 7.071, 17.47], [1.934, 5.651, 19.621], [3.583, 8.434, 23.809], [4.098, 8.79, 13.87], [2.181, 1.275, 18.402], [0.092, 9.764, 20.069], [1.828, 0.787, 21.795], [1.79, 4.347, 16.341], [4.557, 2.797, 18.83], [2.018, 3.865, 18.399], [5.332, 3.508, 21.995], [0.52, 2.4, 16.525], [8.833, 3.512, 21.998], [5.103, 8.676, 19.757], [6.772, 9.63, 14.839], [3.582, 0.741, 23.749], [0.081, 5.993, 23.76], [3.584, 9.873, 22.278], [5.693, 6.797, 18.974], [7.082, 5.992, 23.754], [1.833, 3.512, 21.994], [1.094, 0.955, 14.349], [8.015, 2.385, 16.588], [10.448, 4.934, 15.848], [8.615, 4.247, 16.554], [0.085, 3.182, 23.808], [5.623, 6.889, 16.243], [5.332, 7.288, 23.385], [0.081, 9.875, 22.28], [2.936, 7.129, 14.095], [7.081, 3.182, 23.81], [3.629, 4.832, 20.224], [0.081, 8.436, 23.808], [8.83, 0.788, 21.798], [4.28, 0.86, 14.007], [7.228, 7.14, 17.537], [1.976, 3.671, 14.311], [7.344, 4.883, 20.136], [7.722, 0.442, 16.38], [8.807, 9.403, 19.32], [8.831, 7.288, 23.386], [8.833, 6.039, 21.801], [3.583, 5.992, 23.757], [5.331, 2.036, 23.384], [5.33, 0.787, 21.799], [0.082, 0.742, 23.751], [5.396, 4.627, 19.265], [7.08, 8.433, 23.809], [3.619, 9.819, 20.193], [5.33, 6.035, 21.801], [2.742, 0.237, 16.087], [8.832, 2.037, 23.384], [1.831, 7.289, 23.389], [6.908, 5.259, 12.17], [8.63, 7.25, 19.261], [0.082, 4.627, 22.286], [5.333, 8.758, 21.993], [3.583, 4.626, 22.284], [7.083, 0.741, 23.756], [0.123, 7.05, 16.175], [7.082, 4.624, 22.283], [1.831, 6.039, 21.804], [1.832, 2.037, 23.381], [7.083, 9.875, 22.282], [3.582, 3.183, 23.809], [6.794, 4.796, 10.217], [0.631, 0.511, 16.61], [5.597, 0.613, 16.546], [6.682, 4.813, 17.323], [8.644, 6.692, 16.236], [5.061, 6.197, 13.861], [0.65, 9.954, 11.899], [4.521, 9.777, 15.631], [1.879, 0.134, 19.922], [7.147, 3.173, 13.004], [4.237, 5.111, 17.645], [9.278, 0.381, 17.869], [3.275, 2.851, 16.485], [2.981, 3.237, 11.956], [9.303, 9.622, 10.897], [9.068, 2.546, 13.071], [3.229, 5.668, 15.53], [-0.035, 5.268, 20.193], [5.35, 4.876, 15.603], [7.653, 9.065, 17.506], [9.024, 4.937, 18.32], [3.066, 8.182, 15.958], [3.057, 7.306, 19.328], [2.815, 1.909, 14.726]]}, "run_times": ["melt and quench of 2 cells with the learned potential PET-MAD, 64 runs (168 atoms): 2,465 to 4,937 s each on 4 vCPUs (AMD EPYC, Intel Xeon).", "r²SCAN relaxation, 128 runs (168 atoms): 427 to 2,432 s each on 16 vCPUs (AMD EPYC, Intel Xeon).", "HSE06 single point, 4 runs (168 atoms): 837 to 1,033 s each on 16 vCPUs (AMD EPYC)."]}